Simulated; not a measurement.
{"formula": "AgCuZnSnTe4", "space_group": "I-4", "property": "point defect", "of": {"defect": "Sn vacancy"}, "method": {"name": "HSE06 supercell at one k-point, with the atoms held where r²SCAN+rVV10 left them after a search in PBEsol, and corrected for its size", "program": "VASP 6.6.1, with our DFT code for the band gap and the permittivities, our DFT code for the step to the valence-band top, and pydefect 0.10.1 for the correction", "known_error": "This sort of defect wasn't checked systematically, but donors' levels deeper than 0.1 eV were 0.3 eV from measured ones on average, and anion vacancies' 0.5 eV; those tests had no host whose gap r²SCAN closes. Any check of this hybrid's levels against measurement, here or in the notes, used r²SCAN's step from the supercell's highest filled level to the valence-band top. None was repeated with the hybrid's own step, which is used here. That step is calculated in our DFT code, and is taken to be the same in VASP."}, "notes": ["Charges from +2 to −4 were calculated, in a supercell of 48 atoms whose images lie 11.6 Å apart. There, at one mean-value k-point, away from Γ, VASP relaxed 29 defect structures with PBEsol, and then, with r²SCAN+rVV10, the best at each charge that the defect held. A relaxation stops, often at its first step in the second functional, once it is predicted to gain under 4 meV more in the first or 8 meV in the second, and that gain is counted. One that runs out of steps may have up to 50 meV left. The size correction (after Kumagai and Oba) uses a static permittivity of 10.8 to 11.4 by axis, from our DFT code's perturbation theory with r²SCAN. That functional gives this crystal next to no gap, so the permittivity is a rough one, from a coarse k-mesh that avoids the points of high symmetry, and with the response to a field in HSE06.", "The remaining notes are on the crystal's structure and ground state.", "r²SCAN+rVV10 puts Cu's and Ag's filled d levels too high, so such a compound's gap is typically 0.6 to 1.1 eV too narrow, and can close."], "caution": "Some of these results are doubtful; see the notes after them.", "values": {"host_band_gap_eV": 0.44, "stable_charges": [2, 1, 0], "further_charges_may_be_stable": true, "transition_levels": [{"charges": "+2/+1", "above_valence_band_eV": 0.07, "below_conduction_band_eV": 0.37}, {"charges": "+1/0", "above_valence_band_eV": null, "below_conduction_band_eV": null}]}, "structure": {"cell": {"a": 6.198, "c": 12.423}, "sites": [["Ag", "2a", 0, 0, 0], ["Cu", "2b", 0, 0, 0.5], ["Zn", "2c", 0, 0.5, 0.25], ["Sn", "2d", 0, 0.5, 0.75], ["Te", "8g", 0.2263, 0.2468, 0.3807]], "relaxed_in": "r²SCAN+rVV10", "starting_structure": "a calculated one from the Open Quantum Materials Database"}, "ground_state": {"method": "r²SCAN+rVV10", "program": "our DFT code", "energy_above_hull_meV_per_atom": 26, "magnetic_order": "none"}, "notes_on_the_results": {"notes": ["VASP then ran HSE06 on six of the defect's structures and on the perfect cell, with the atoms held. Those are the states that were stable in r²SCAN or might become so, and the hybrid hasn't tested any other charge. The valence-band top is the perfect cell's highest level, moved by HSE06's own step from its k-point to the true top, and the gap of 0.4 eV is HSE06's by our DFT code. Spin–orbit coupling is left out, and may narrow that gap by up to a few tenths of an eV. The step from the perfect cell's highest filled level to the valence-band top is 0.40 eV, by two HSE06 runs in our DFT code on r²SCAN+rVV10's structures: the perfect supercell at its one k-point, and the crystal's own cell on a k-mesh. Having only one k-point shifts that level, usually downwards through the exact exchange, and counting the step from it cancels that error.", "A carrier that is widely spread in r²SCAN isn't shown to be localised in the hybrid. In so small a cell its exchange with itself and the size correction then make its level too deep, so that isn't settled.", "A hybrid can put a charge's structures and spins in another order than r²SCAN+rVV10 does, and tends to favour bonds between anions. So any other one that r²SCAN+rVV10 had relaxed was to be repeated too, if by r²SCAN+rVV10's differences of energy it would come within 0.2 eV of being stable in HSE06, within 0.5 eV at a charge that HSE06 hadn't yet run, or within 0.8 eV where it has more such bonds than r²SCAN+rVV10's choice. That added one run, at a charge of −2, but that changes none of the stable states.", "As the Fermi level rises through the gap, the defect's charge goes from +2 to +1, then 0. (+2/+1) lies 0.07 eV above the valence-band top and 0.37 eV below the conduction-band bottom.", "At a charge of 0, one Te atom nearby moves 3.3 Å, into the empty site, and then has 3 Te at 2.88 to 3.00 Å. At a charge of +1, with one unpaired electron and 77% of the atoms' spin on four Te, one Te atom nearby moves 2.9 Å, into the empty site, and then has 3 Te at 2.86 to 2.95 Å. At a charge of +2, one Te atom nearby moves 2.6 Å, into the empty site, and then has 3 Te at 2.81 to 2.86 Å.", "At a charge of −2 or above, the vacancy's holes can bond the anions around it in many ways. So further starting structures brought those anions together, or moved one towards the empty site. The most promising new structures, if any, were also relaxed in r²SCAN+rVV10, and count where it finds them clearly lower. A still lower one isn't ruled out. That near the valence-band top, and at so high a charge, (+2/+1) may not lie in the gap at all, given the error of the correction for the cell's size. Not every starting structure settled in the search for a distortion that traps an electron at a charge of +2, so a lower state at a charge of +1 may have been missed.", "At a charge of 0, +1 and +2 it has in effect become Te on Sn's site beside a vacancy of Te. No barrier to that change was calculated, so a plain vacancy may persist, with other levels. Only the nearest neighbours are listed, so longer bonds may be left out.", "The closed shell at a charge of −4 didn't come out stable, but may be, since in r²SCAN the size correction and the valence-band top's move to HSE06's come to over two thirds of its level's height.", "Separate calculations, on this crystal or similar ones, suggest that, at a charge of −1, −2, −3 or −4, the vacancy may have a lower structure than this search found, in which an atom of another element has left its own site for the empty one. So the values that this is estimated to change most aren't given, and others may be off by some tenths of an eV. The other values and notes are for the structures that were found, which may persist behind a barrier that wasn't calculated."]}, "run_times": {"this_property": ["Our DFT code, r²SCAN single point, 2 runs (8 atoms): 9 s (36 k-points) and 49 s (432 k-points) on 4 vCPUs (Intel Xeon).", "Our DFT code, r²SCAN single point with band energies, 3 runs (8 atoms): from 30 s (75 k-points, bands at 4 k-points) to 54 s (200 k-points, bands at 143 k-points) on 4 vCPUs, summing to 1.9 min.", "Our DFT code, r²SCAN single point with band energies (8 atoms, 200 k-points, bands at 476 k-points): 4 s on one H100 GPU.", "Our DFT code, HSE06 single point with band energies, 2 runs (8 atoms, 75 k-points): 65 s (bands at 3 k-points) and 1.9 min (bands at 2 k-points) on 16 vCPUs (AMD EPYC).", "Our DFT code, HSE06 single point (8 atoms, 75 k-points): 60 s on 16 vCPUs (Intel Xeon 6975P-C).", "Our DFT code, r²SCAN DFPT permittivity and Born charges with their ground state, stopped by an error (8 atoms, 32 k-points): 11 s on 16 vCPUs (AMD EPYC).", "Our DFT code, HSE06 DFPT permittivity and Born charges with their ground state (8 atoms, 32 k-points): 26 min on 16 vCPUs (Intel Xeon 6975P-C).", "Our DFT code, r²SCAN DFPT Γ-point phonons with their ground state (8 atoms, 32 k-points): 63 min on 4 vCPUs (Intel Xeon 6975P-C).", "pydefect, finite-size charge corrections, 38 runs: 2 to 4 s each on 4 vCPUs, summing to 97 s.", "Our DFT code, HSE06 single point of the perfect supercell for the step to the valence-band top (48 atoms, 1 k-point): 42 s on 16 vCPUs (Intel Xeon).", "Our DFT code, HSE06 single point with band edges for the step to the valence-band top (8 atoms, 100 k-points): 57 s on 16 vCPUs (Intel Xeon).", "Its runs, timed or not, include those on the perfect crystal, and the semilocal search for the defect's structures."]}}